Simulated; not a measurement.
{"formula": "Ca2ZnSnO5", "space_group": "Cmc2_1", "property": "infrared spectrum", "method": {"name": "r²SCAN, from the harmonic vibrations at Γ and the Born charges", "program": "dft", "known_error": "In our tests of r²SCAN on 200 measured infrared and Raman lines of 41 crystals, half of the frequencies were within 1.6% and nine in ten within 7%, soft ones worst, but no intensity was compared with a measurement."}, "notes": ["By symmetry, the optical modes are 9A2, seen in Raman spectra alone; and 17A1 + 8B1 + 17B2, seen in both Raman and infrared spectra.", "Only a few kinds of bond are examined in naming a mode's motion, so it may also stretch others.", "The lines are at their harmonic, transverse frequencies. Stability away from Γ wasn't calculated. Intensities are areas, averaged over directions and for a mole of the formula as it's written. A relative one has the largest as 100, and is null where symmetry forbids the line. Brackets give the direction of the field that is absorbed. Only the main shares of the kinetic energy are given.", "The values leave out spin–orbit coupling.", "The remaining notes are on the crystal's structure and ground state.", "The gap in r²SCAN is typically 20 to 30% too narrow, by our tests."], "caution": "Some of these results are doubtful; see the notes after them.", "structure": {"cell": {"a": 3.209, "b": 13.548, "c": 10.451}, "sites": [["Ca", "4a", 0, 0.1138, 0], ["Ca", "4a", 0, 0.1216, 0.4506], ["Zn", "4a", 0, 0.4904, 0.2413], ["Sn", "4a", 0, 0.228, 0.7044], ["O", "4a", 0, 0.0773, 0.681], ["O", "4a", 0, 0.2747, 0.3356], ["O", "4a", 0, 0.2796, 0.0681], ["O", "4a", 0, 0.3748, 0.6699], ["O", "4a", 0, 0.4977, 0.9277]], "relaxed_in": "r²SCAN", "starting_structure": "a calculated one from the Alexandria database"}, "values": {"infrared_active_lines": 42, "strongest_line_cm-1": 350, "its_intensity_km_per_mol": 633, "total_intensity_km_per_mol": 5763, "highest_polar_longitudinal_frequency_cm-1": 694, "lines": [{"frequency_cm-1": 42, "symmetry": "A1 (∥ c)", "relative_intensity": 0, "raman_active": true, "kinetic_energy": "Ca 44%, Sn 27%, O 26%"}, {"frequency_cm-1": 59, "symmetry": "A2", "relative_intensity": null, "raman_active": true, "kinetic_energy": "Sn 46%, Ca 24%, O 21%"}, {"frequency_cm-1": 91, "symmetry": "A1 (∥ c)", "relative_intensity": 1, "raman_active": true, "kinetic_energy": "Zn 35%, Sn 31%, Ca 19%"}, {"frequency_cm-1": 102, "symmetry": "A2", "relative_intensity": null, "raman_active": true, "kinetic_energy": "Ca 53%, O 16%, Zn 16%"}, {"frequency_cm-1": 109, "symmetry": "B1 (∥ a)", "relative_intensity": 0, "raman_active": true, "kinetic_energy": "Sn 48%, Ca 32%"}, {"frequency_cm-1": 124, "symmetry": "B2 (∥ b)", "relative_intensity": 5, "raman_active": true, "kinetic_energy": "Ca 46%, Zn 31%"}, {"frequency_cm-1": 129, "symmetry": "B2 (∥ b)", "relative_intensity": 1, "raman_active": true, "kinetic_energy": "Sn 62%, O 23%"}, {"frequency_cm-1": 129, "symmetry": "A2", "relative_intensity": null, "raman_active": true, "kinetic_energy": "Zn 64%, Sn 22%"}, {"frequency_cm-1": 137, "symmetry": "B1 (∥ a)", "relative_intensity": 0, "raman_active": true, "kinetic_energy": "Zn 58%, Ca 29%"}, {"frequency_cm-1": 147, "symmetry": "B2 (∥ b)", "relative_intensity": 1, "raman_active": true, "kinetic_energy": "Zn 45%, Ca 34%"}, {"frequency_cm-1": 153, "symmetry": "A1 (∥ c)", "relative_intensity": 0, "raman_active": true, "kinetic_energy": "Ca 53%, Zn 27%, O 19%"}, {"frequency_cm-1": 156, "symmetry": "B1 (∥ a)", "relative_intensity": 1, "raman_active": true, "kinetic_energy": "Ca 85%"}, {"frequency_cm-1": 163, "symmetry": "A2", "relative_intensity": null, "raman_active": true, "kinetic_energy": "Ca 88%"}, {"frequency_cm-1": 165, "symmetry": "B2 (∥ b)", "relative_intensity": 3, "raman_active": true, "kinetic_energy": "Zn 39%, O 29%, Ca 26%"}, {"frequency_cm-1": 170, "symmetry": "A1 (∥ c)", "relative_intensity": 0, "raman_active": true, "kinetic_energy": "Zn 48%, Sn 21%, O 21%"}, {"frequency_cm-1": 202, "symmetry": "A1 (∥ c)", "relative_intensity": 55, "raman_active": true, "kinetic_energy": "Ca 61%, O 27%"}, {"frequency_cm-1": 218, "symmetry": "B2 (∥ b)", "relative_intensity": 2, "raman_active": true, "kinetic_energy": "Ca 76%"}, {"frequency_cm-1": 240, "symmetry": "B2 (∥ b)", "relative_intensity": 4, "raman_active": true, "kinetic_energy": "Ca 56%, Zn 20%"}, {"frequency_cm-1": 245, "symmetry": "A1 (∥ c)", "relative_intensity": 32, "raman_active": true, "kinetic_energy": "Ca 48%, O 42%"}, {"frequency_cm-1": 248, "symmetry": "B1 (∥ a)", "relative_intensity": 74, "raman_active": true, "kinetic_energy": "O 83%"}, {"frequency_cm-1": 252, "symmetry": "A2", "relative_intensity": null, "raman_active": true, "kinetic_energy": "O 85%"}, {"frequency_cm-1": 286, "symmetry": "B2 (∥ b)", "relative_intensity": 0, "raman_active": true, "kinetic_energy": "O 49%, Ca 22%, Sn 17%"}, {"frequency_cm-1": 290, "symmetry": "A1 (∥ c)", "relative_intensity": 12, "raman_active": true, "kinetic_energy": "O 56%, Zn 25%"}, {"frequency_cm-1": 322, "symmetry": "A1 (∥ c)", "relative_intensity": 33, "raman_active": true, "kinetic_energy": "Ca 53%, O 35%"}, {"frequency_cm-1": 330, "symmetry": "B2 (∥ b)", "relative_intensity": 31, "raman_active": true, "kinetic_energy": "O 55%, Ca 38%"}, {"frequency_cm-1": 337, "symmetry": "A1 (∥ c)", "relative_intensity": 0, "raman_active": true, "kinetic_energy": "Ca 46%, O 39%"}, {"frequency_cm-1": 342, "symmetry": "A2", "relative_intensity": null, "raman_active": true, "kinetic_energy": "O 96%", "motion": "stretches Sn–O"}, {"frequency_cm-1": 350, "symmetry": "B1 (∥ a)", "relative_intensity": 100, "raman_active": true, "kinetic_energy": "O 83%, Ca 17%"}, {"frequency_cm-1": 351, "symmetry": "A1 (∥ c)", "relative_intensity": 14, "raman_active": true, "kinetic_energy": "O 67%, Ca 20%"}, {"frequency_cm-1": 352, "symmetry": "B2 (∥ b)", "relative_intensity": 93, "raman_active": true, "kinetic_energy": "O 74%, Ca 20%"}, {"frequency_cm-1": 353, "symmetry": "A2", "relative_intensity": null, "raman_active": true, "kinetic_energy": "O 85%"}, {"frequency_cm-1": 374, "symmetry": "B1 (∥ a)", "relative_intensity": 52, "raman_active": true, "kinetic_energy": "O 93%", "motion": "stretches Sn–O"}, {"frequency_cm-1": 386, "symmetry": "B2 (∥ b)", "relative_intensity": 12, "raman_active": true, "kinetic_energy": "O 77%, Ca 20%"}, {"frequency_cm-1": 387, "symmetry": "B1 (∥ a)", "relative_intensity": 88, "raman_active": true, "kinetic_energy": "O 94%", "motion": "stretches Sn–O"}, {"frequency_cm-1": 391, "symmetry": "A1 (∥ c)", "relative_intensity": 94, "raman_active": true, "kinetic_energy": "O 77%, Sn 21%", "motion": "stretches Sn–O"}, {"frequency_cm-1": 400, "symmetry": "B2 (∥ b)", "relative_intensity": 88, "raman_active": true, "kinetic_energy": "O 81%"}, {"frequency_cm-1": 405, "symmetry": "A2", "relative_intensity": null, "raman_active": true, "kinetic_energy": "O 90%", "motion": "stretches Sn–O"}, {"frequency_cm-1": 408, "symmetry": "A1 (∥ c)", "relative_intensity": 3, "raman_active": true, "kinetic_energy": "O 74%, Sn 17%"}, {"frequency_cm-1": 450, "symmetry": "B2 (∥ b)", "relative_intensity": 2, "raman_active": true, "kinetic_energy": "O 85%"}, {"frequency_cm-1": 471, "symmetry": "A1 (∥ c)", "relative_intensity": 1, "raman_active": true, "kinetic_energy": "O 94%"}, {"frequency_cm-1": 486, "symmetry": "A1 (∥ c)", "relative_intensity": 12, "raman_active": true, "kinetic_energy": "O 95%", "motion": "stretches Zn–O"}, {"frequency_cm-1": 488, "symmetry": "B2 (∥ b)", "relative_intensity": 2, "raman_active": true, "kinetic_energy": "O 90%"}, {"frequency_cm-1": 510, "symmetry": "B1 (∥ a)", "relative_intensity": 12, "raman_active": true, "kinetic_energy": "O 91%", "motion": "stretches Zn–O"}, {"frequency_cm-1": 510, "symmetry": "A2", "relative_intensity": null, "raman_active": true, "kinetic_energy": "O 91%", "motion": "stretches Zn–O"}, {"frequency_cm-1": 538, "symmetry": "A1 (∥ c)", "relative_intensity": 2, "raman_active": true, "kinetic_energy": "O 99%", "motion": "stretches Sn–O"}, {"frequency_cm-1": 544, "symmetry": "B2 (∥ b)", "relative_intensity": 2, "raman_active": true, "kinetic_energy": "O 83%", "motion": "stretches Sn–O"}, {"frequency_cm-1": 569, "symmetry": "B2 (∥ b)", "relative_intensity": 20, "raman_active": true, "kinetic_energy": "O 89%"}, {"frequency_cm-1": 573, "symmetry": "A1 (∥ c)", "relative_intensity": 0, "raman_active": true, "kinetic_energy": "O 94%", "motion": "stretches Sn–O and Zn–O"}, {"frequency_cm-1": 573, "symmetry": "B2 (∥ b)", "relative_intensity": 39, "raman_active": true, "kinetic_energy": "O 92%", "motion": "stretches Sn–O and Zn–O"}, {"frequency_cm-1": 659, "symmetry": "B2 (∥ b)", "relative_intensity": 14, "raman_active": true, "kinetic_energy": "O 99%", "motion": "stretches Sn–O and Zn–O"}, {"frequency_cm-1": 664, "symmetry": "A1 (∥ c)", "relative_intensity": 0, "raman_active": true, "kinetic_energy": "O 97%", "motion": "stretches Sn–O and Zn–O"}]}, "ground_state": {"method": "r²SCAN", "program": "dft", "energy_above_hull_meV_per_atom": 79, "magnetic_order": "none"}, "notes_on_the_results": {"notes": ["The second strongest line, at 391 cm⁻¹, is 94% as strong as the strongest, so a small error could make them change places.", "The Born charges, as means over directions and each element's atoms, are 2.43 for Ca, 2.04 for Zn, 3.85 for Sn and −2.15 for O. A line's dipole needn't follow from the mean Born charges, since their principal values run from 3.04 to 4.59 for Sn and from −2.69 to −1.66 for O.", "The stiffness against its softest strain is too small, or too uncertain, to tell whether the structure is mechanically stable."]}, "run_times": {"this_property": ["r²SCAN DFPT Γ-point phonons, permittivity and Born charges with their ground state (18 atoms, 80 k-points, further k-points of its own for the field's response): 1.7 min on 16 vCPUs (Intel Xeon)."]}}